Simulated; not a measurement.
{"formula": "TiMnRuGa", "space_group": "F-43m", "property": "Mössbauer parameters", "of": {"nucleus": "99Ru"}, "method": {"name": "r²SCAN", "program": "dft", "known_error": "In our tests its isomer shifts missed 11 measured ones by 0.06 mm/s on average, of a range of 1.9."}, "notes": ["The parameters are for atoms at rest. Velocities are for the γ ray of 89.4 keV. The coupling is eQVzz, for the excited level's tabulated quadrupole moment Q of +231 mb (Stone, IAEA, INDC(NDS)-0833, 2021).", "The hyperfine field rests on the calculated magnetic order, leaves out its orbital and dipolar parts, which can be as large, and isn't given as a value. In our tests on two oxides, with parallel spins, it was 0.9 and 2.9 times the measured one.", "The isomer shift is against Ru metal, from the density at the nucleus by a straight line that is fitted to the measured shifts of 11 sites. Four of those are complex ions, which we calculated in salts of our own choice. We haven't compared this nucleus's calculated couplings with measured ones.", "The gradients are those of the magnetic state, whose order, uneven filling of the orbitals or slight distortion can give a site a gradient or an asymmetry that the structure's symmetry forbids.", "A range runs over a site's atoms, which the magnetic state makes differ.", "The remaining notes are on the crystal's structure and ground state.", "r²SCAN can give a metal moments that are too large, or that the real one lacks, and can choose the wrong order."], "caution": "The crystal's structure or ground state is in some doubt; see the notes after the results.", "structure": {"cell": {"a": 6.074}, "sites": [["Ti", "4a", 0, 0, 0], ["Mn", "4c", 0.25, 0.25, 0.25], ["Ru", "4d", 0.75, 0.75, 0.75], ["Ga", "4b", 0.5, 0.5, 0.5]], "relaxed_in": "r²SCAN", "starting_structure": "a calculated one from the Open Quantum Materials Database"}, "values": {"sites": {"Ru": {"isomer_shift_mm_per_s": {"from": -0.29, "to": -0.27}, "quadrupole_coupling_mm_per_s": {"from": -0.11, "to": -0.02}, "Vzz_1e21_V_per_m2": {"from": -1.4, "to": -0.32}, "asymmetry": 0, "Vzz_axis": "along ⟨111⟩ (along its bonds to Ga and Ti)", "contact_hyperfine_field_T": null}}}, "ground_state": {"method": "r²SCAN", "program": "dft", "energy_above_hull_meV_per_atom": 49, "magnetic_order": "antiferromagnetic"}, "notes_on_the_results": {"notes": ["At Ru the calculation gives a contact hyperfine field of size 5.5 to 27.1 T.", "By Löwdin's projections, Ru's d orbitals hold 7.50 electrons, and dxy + dx²−y² − (dxz + dyz)/2 − dz² is 0.00, with z along the axis of Vzz. These counts move charge from anions to cations, so they compare only between sites with like neighbours, and to about 0.03 electron. A positive imbalance makes Vzz more positive, but uneven p orbitals, which aren't counted, often outweigh it.", "The structure's symmetry would allow no gradient at Ru, but the magnetic order, or a distortion too slight to be shown, breaks that symmetry.", "The remaining notes are on the crystal's structure and ground state.", "In its magnetic order, a distortion shifts atoms by up to 0.02 Å, which is averaged out in the structure that is given."]}, "run_times": {"this_property": ["r²SCAN single point with electric field gradients, 2 runs (16 atoms, spin-polarised): 49 s (432 k-points) and 78 s (1,024 k-points) on 16 vCPUs (AMD EPYC).", "r²SCAN single point (16 atoms, 1,024 k-points, spin-polarised): 1.8 min on 16 vCPUs (AMD EPYC).", "Together these used 63 vCPU-minutes."]}}